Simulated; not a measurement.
{"material": "GaN with Zn on 25% of the cation sites and Nb on 12.5% of the cation sites, stress-free", "series": ["GaN with 12 X on cation sites and 6 Nb on cation sites, in a cell of 48 formula units, stress-free: the element X changes", "GaN with 2n Zn on cation sites and n Nb on cation sites, in a cell of 48 formula units, stress-free: the number n changes", "GaN with 12 Zn on cation sites and 6 X on cation sites, in a cell of 48 formula units, stress-free: the element X changes"], "method": "Plane-wave PAW DFT in our DFT code, with static nuclei, in a neutral periodic cell of 48 formula units, Ga30Zn12Nb6N48. Structures were searched with the learned potential PET-MAD, which also proposed the steps, and relaxed on r²SCAN+rVV10's forces at the k-point (¼, ¼, ¼). Values in r²SCAN, PBEsol and LDA are each relaxed again in that functional, on its own lattice, and HSE06's are single points on the r²SCAN+rVV10 structures. Energies, gaps and charges are taken on four k-points that include Γ, after a search for lower electronic states, which also tries spin in the main method, and in the others if the gap is narrow. A gap is between the last filled and the first empty level there, a defect's included. The smooth cutoff is centred at 570 eV, or 510 eV in HSE06. The cell's size and c/a are free, and it keeps its hexagonal shape. The cations are in one fixed quasi-random arrangement. Coordinations are Hoppe's effective ones, with their weighted bond lengths. The dopants' and vacancies' sites aren't searched again in the reversed state, so it can differ in energy. Uniform reversal is a climbing elastic band on which the columns of atoms along c are held in step. The atoms are otherwise free. A barrier is its top over the starting state. That top wasn't tested for a second unstable direction, so a lower way may lie beside it. The polarisation is half the charge that a reversal moves along c, by Berry phases. Those phases, and the images' and the reversed state's energies, are at (¼, ¼, ¼). The steepest slope is the field along c at which the band's own path would run downhill throughout. Nothing is relaxed in a field, so it only estimates the intrinsic coercive field. Real films switch by nuclei and moving walls, at lower fields. The free path holds no atoms, and its barrier depends on the cell's size. It was searched with PET-MAD, on which its way between the saddles rests. The other methods have only the saddle that is highest in the main one.", "known_errors": ["The checks against measurements give mean differences, for r²SCAN+rVV10 unless another method is named. Our marks were set beforehand. A value's is in brackets, and changes between compositions or stresses have to be within 50% of their size, with 80% going the right way.", "The polarisation, against the remanent one of AlScN, AlBN, AlYN, AlGdN, GaScN and ZnMgO films: 7% off on 15 values (mark 10%); the changes are 37% off; 6 of 6 go the right way. This met our marks.", "The steepest slope of a uniform reversal's energy against its polarisation, in stress-free cells, against alloy films' coercive fields: 4.0 times as large on 9 values (mark 50%). This missed our marks. In clamped AlScN it's 6 times. Films switch by nuclei and moving walls.", "That slope's relative changes, against those of coercive fields: the changes are 39% off; 12 of 14 go the right way. This met our marks.", "Barriers have no measured values. Other dopants weren't checked, nor the effects of vacancies.", "VASP's r²SCAN+rVV10 differs by 1% on 6 barriers (of 228 meV per formula unit on average).", "In undoped crystals, on 24 barriers (of 409 meV per formula unit on average), the differences from the RPA are 3% for r²SCAN+rVV10, 4% for r²SCAN, 8% for PBEsol, 4% for LDA and 2% for HSE06.", "The free path is searched twice, the second time harder, and the lower sound one is kept. ", "Our DFT code warns that the Berry phases' mesh is coarse, but 2×2×4 k-points changed 7 polarisations by 0.2% at most.", "Another quasi-random arrangement of the dopants changed 12 uniform barriers by 4% on average, and 19 meV per formula unit at most."], "starting_state": {"r²SCAN+rVV10": {"a_A": 3.233, "c_A": 5.217, "c_over_a": 1.614, "mean_u": 0.3785, "least_and_most_buckling_of_a_column_A": [0.53, 0.71], "volume_per_cation_site_A3": 23.61, "by_element": {"Ga": {"coordination": 3.9, "bond_A": 1.946, "bader_charge_e": 1.66}, "Nb": {"coordination": 3.9, "bond_A": 1.952, "bader_charge_e": 2.36}, "Zn": {"coordination": 3.9, "bond_A": 2.017, "bader_charge_e": 1.12}, "N": {"coordination": 3.9, "bond_A": 1.966, "bader_charge_e": -1.61}}}, "gap_eV": {"r²SCAN+rVV10": 1.08, "HSE06": 1.91}}, "uniform_reversal": {"by the layered hexagonal structure": {"motion": "Each buckled layer flattens, and buckles the other way.", "barrier_meV_per_formula_unit": {"r²SCAN+rVV10": 277.0, "r²SCAN": 285.2, "PBEsol": 259.3, "LDA": 266.6, "HSE06": 280.4}, "polarisation_uC_per_cm2": {"r²SCAN+rVV10": 128.6, "r²SCAN": 128.1, "PBEsol": 128.5, "LDA": 131.0}, "steepest_slope_as_a_field_there_and_back_MV_per_cm": {"r²SCAN+rVV10": [25.1, 24.9], "r²SCAN": [25.7, 25.4], "PBEsol": [23.2, 23.3], "LDA": [24.1, 23.9]}, "reversed_state's_energy_meV_per_formula_unit": {"r²SCAN+rVV10": -2.6, "r²SCAN": -2.6, "PBEsol": -2.8, "LDA": -2.8}, "r²SCAN+rVV10": {"anions'_mean_travel_against_the_cations_A": 1.267, "effective_charge_of_an_anion_over_that_travel_e": -2.99, "images": {"charge_switched_uC_per_cm2": [0.0, 6.1, 16.2, 32.6, 58.6, 92.4, 129.3, 164.3, 196.8, 223.1, 240.4, 250.8, 257.2], "energy_meV_per_formula_unit": [0.0, 13.1, 50.1, 107.4, 181.0, 249.3, 276.8, 251.1, 184.6, 108.7, 49.3, 11.1, -2.6], "largest_force_left_eV_per_A": 0.06}}, "top": {"r²SCAN+rVV10": {"a_A": 3.355, "c_A": 4.705, "c_over_a": 1.402, "mean_u": 0.5006, "least_and_most_buckling_of_a_column_A": [-0.02, 0.01], "volume_per_cation_site_A3": 22.93, "by_element": {"Ga": {"coordination": 3.8, "bond_A": 1.959, "bader_charge_e": 1.69}, "Nb": {"coordination": 3.9, "bond_A": 1.982, "bader_charge_e": 2.38}, "Zn": {"coordination": 3.5, "bond_A": 2.008, "bader_charge_e": 1.13}, "N": {"coordination": 3.7, "bond_A": 1.975, "bader_charge_e": -1.64}}}, "gap_eV": {"r²SCAN+rVV10": 1.32, "HSE06": 2.05}}}}, "lowest_free_path_found": {"search": "PET-MAD relaxed 10 paths, towards 1 reversed state. The one that was kept, by its r²SCAN+rVV10 top, began as the route by the layered hexagonal structure, taken by single columns. It has 16 high summits in PET-MAD, of which r²SCAN+rVV10 refined 1.", "barrier_meV_per_formula_unit": {"r²SCAN+rVV10": 86.8, "r²SCAN": 81.1, "PBEsol": 80.8, "HSE06": 76.5}, "r²SCAN+rVV10": {"barrier_eV_per_cell": 4.17, "barrier_over_the_lowest_uniform_one": 0.31, "columns_at_the_top": {"under a fifth of the way": 8, "on their way": 1, "over four fifths of the way": 15}}, "top": {"r²SCAN+rVV10": {"a_A": 3.245, "c_A": 5.29, "c_over_a": 1.63, "mean_u": 0.5406, "least_and_most_buckling_of_a_column_A": [-0.7, 0.74], "volume_per_cation_site_A3": 24.13, "by_element": {"Ga": {"coordination": 3.8, "bond_A": 1.939, "bader_charge_e": 1.66}, "Nb": {"coordination": 3.9, "bond_A": 1.953, "bader_charge_e": 2.37}, "Zn": {"coordination": 3.8, "bond_A": 2.016, "bader_charge_e": 1.12}, "N": {"coordination": 3.8, "bond_A": 1.961, "bader_charge_e": -1.62}}}, "gap_eV": {"r²SCAN+rVV10": 1.29, "HSE06": 2.11}}}, "changes": {"from": "GaN, stress-free", "the barrier to uniform reversal by the layered hexagonal structure, in meV per formula unit": {"r²SCAN+rVV10": -213.2, "r²SCAN": -210.2, "PBEsol": -208.8, "LDA": -220.4, "HSE06": -209.3, "methods_agree_on_the_sign": "yes"}, "the barrier on the lowest free path found, in meV per formula unit": {"r²SCAN+rVV10": -39.4, "r²SCAN": -38.9, "PBEsol": -37.7, "HSE06": -39.9, "methods_agree_on_the_sign": "yes among these, but there is no value in LDA"}, "the polarisation that reverses by the layered hexagonal structure, in μC/cm²": {"r²SCAN+rVV10": -5.6, "r²SCAN": -5.4, "PBEsol": -5.2, "LDA": -5.6, "methods_agree_on_the_sign": "yes"}}, "r²SCAN+rVV10_structure_at_the_top_by_the_layered_hexagonal_structure": {"cell_A": [[10.064, 0.0, 0.0], [0.0, 11.621, 0.0], [0.0, 0.0, 9.409]], "fractional_positions": {"Ga": "0.9957 0.0050 0.9583; 0.1678 0.2543 0.9682; 0.9903 0.0009 0.4815; 0.1671 0.2534 0.4704; 0.9971 0.1667 0.7179; 0.1580 0.4198 0.7159; 0.9989 0.6624 0.1849; 0.1671 0.9201 0.1889; 0.9966 0.5002 0.4651; 0.9947 0.6630 0.7565; 0.1666 0.9183 0.7496; 0.3355 0.1643 0.2132; 0.5062 0.4116 0.2193; 0.5040 0.2482 0.4594; 0.3355 0.4959 0.9706; 0.5023 0.7510 0.9654; 0.4991 0.9231 0.2272; 0.5043 0.9183 0.7099; 0.8308 0.2532 0.9574; 0.6637 0.1618 0.1996; 0.6681 0.0028 0.4687; 0.8261 0.2516 0.4816; 0.6685 0.1620 0.7375; 0.8382 0.4199 0.7230; 0.6644 0.4976 0.9528; 0.8295 0.9159 0.2009; 0.6685 0.4952 0.4855; 0.8319 0.7552 0.4773; 0.6746 0.6657 0.7193; 0.8287 0.9170 0.7382", "Nb": "0.9983 0.1663 0.2220; 0.1542 0.7582 0.4710; 0.3350 0.1637 0.7245; 0.3342 0.6651 0.2283; 0.3371 0.6633 0.7112; 0.6751 0.6612 0.2213", "Zn": "0.1646 0.4198 0.2228; 0.0009 0.4911 0.9791; 0.1676 0.7497 0.9693; 0.3403 0.0005 0.9762; 0.5004 0.2543 0.9782; 0.3301 0.0034 0.4619; 0.5032 0.4109 0.7183; 0.3350 0.4849 0.4682; 0.5103 0.7551 0.4736; 0.6619 0.9983 0.9692; 0.8411 0.4159 0.2153; 0.8297 0.7517 0.9605", "N": "0.9996 0.9990 0.2189; 0.1699 0.2478 0.2191; 0.9973 0.1675 0.4601; 0.1613 0.4143 0.4912; 0.9990 0.0008 0.7232; 0.1606 0.2473 0.7195; 0.0004 0.1710 0.9811; 0.1727 0.4156 0.9481; 0.0023 0.5076 0.2437; 0.1647 0.7525 0.2322; 0.9964 0.6734 0.4708; 0.1530 0.9204 0.4706; 0.9981 0.5083 0.7001; 0.1649 0.7504 0.7078; 0.0005 0.6640 0.9712; 0.1595 0.9203 0.9685; 0.3302 0.9999 0.2210; 0.4986 0.2431 0.2267; 0.3310 0.1753 0.4835; 0.5086 0.4143 0.4464; 0.3317 0.9964 0.7164; 0.5031 0.2421 0.7093; 0.3283 0.1707 0.9531; 0.5010 0.4226 0.9922; 0.3378 0.5039 0.2164; 0.4996 0.7521 0.2177; 0.3294 0.6689 0.4698; 0.5020 0.9204 0.4772; 0.3338 0.5024 0.7226; 0.5059 0.7449 0.7217; 0.3371 0.6645 0.9702; 0.4998 0.9094 0.9607; 0.6661 0.9982 0.2316; 0.8319 0.2443 0.2183; 0.6685 0.1674 0.4687; 0.8320 0.4139 0.4864; 0.6698 0.9995 0.7070; 0.8350 0.2474 0.7217; 0.6704 0.1689 0.9691; 0.8287 0.4156 0.9525; 0.6723 0.5009 0.2193; 0.8399 0.7487 0.2280; 0.6730 0.6618 0.4572; 0.8324 0.9176 0.4638; 0.6682 0.5039 0.7206; 0.8348 0.7518 0.7132; 0.6616 0.6633 0.9850; 0.8376 0.9203 0.9754"}}, "notes_on_the_results": {"doubts": ["In LDA no saddle was found near the free path's top, so it has no value there."]}, "run_times": ["one route's r²SCAN+rVV10 relaxations and elastic bands in our DFT code, with starts and steps from PET-MAD (96 atoms): 1,783 s on 8 vCPUs (Intel Xeon).", "a search for paths with PET-MAD, and its r²SCAN+rVV10 saddles in our DFT code, 2 runs (96 atoms): 2,270 to 4,617 s each on 16 vCPUs (AMD EPYC, Intel Xeon).", "r²SCAN+rVV10 single points in our DFT code, with a search for lower electronic states and Bader charges (96 atoms): 982 s on 8 vCPUs (Intel Xeon).", "the phases, bands and saddle relaxed again in r²SCAN, in our DFT code, with steps from PET-MAD (96 atoms): 1,611 s on 8 vCPUs (Intel Xeon).", "r²SCAN single points in our DFT code, with a search for lower electronic states (96 atoms): 419 s on 8 vCPUs (Intel Xeon).", "the phases, bands and saddle relaxed again in PBEsol, in our DFT code, with steps from PET-MAD (96 atoms): 842 s on 8 vCPUs (Intel Xeon).", "PBEsol single points in our DFT code, with a search for lower electronic states (96 atoms): 121 s on 8 vCPUs (Intel Xeon).", "the phases, bands and saddle relaxed again in LDA, in our DFT code, with steps from PET-MAD (96 atoms): 1,243 s on 8 vCPUs (Intel Xeon).", "LDA single points in our DFT code, with a search for lower electronic states (96 atoms): 126 s on 8 vCPUs (Intel Xeon).", "HSE06 single points in our DFT code, with a search for lower electronic states (96 atoms): 5,578 s on 16 vCPUs (AMD EPYC).", "r²SCAN+rVV10 single points in our DFT code, with a search for lower electronic states and Berry phases (96 atoms): 991 s on 8 vCPUs (Intel Xeon).", "r²SCAN single points in our DFT code, with a search for lower electronic states and Berry phases (96 atoms): 552 s on 8 vCPUs (Intel Xeon).", "PBEsol single points in our DFT code, with a search for lower electronic states and Berry phases (96 atoms): 262 s on 8 vCPUs (Intel Xeon).", "LDA single points in our DFT code, with a search for lower electronic states and Berry phases (96 atoms): 135 s on 8 vCPUs (AMD EPYC)."]}